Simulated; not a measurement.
{"formula": "YPaSe4", "space_group": "C2/m", "property": "band gap", "method": {"name": "HSE06, without phonons or spin–orbit coupling, but for the values that name the coupling", "program": "dft", "known_error": "In our three tests on gaps that end in an empty f level, HSE06 without spin–orbit coupling lay 0 to 1.1 eV above the measured optical gap."}, "notes": ["The change that spin–orbit coupling makes to the gap is from HSE06 made self-consistent with it.", "Coordinates of k are in the reciprocal axes of the conventional cell.", "The remaining notes are on the crystal's structure and ground state.", "Few compounds of Pa have been made, so a missing competing phase is likelier than usual."], "caution": "The crystal's structure or ground state is in some doubt; see the notes after the results.", "structure": {"cell": {"a": 14.247, "b": 4.159, "c": 7.065, "beta": 120.23}, "sites": [["Y", "2a", 0, 0, 0], ["Pa", "2d", 0, 0.5, 0.5], ["Se", "4i", 0.1242, 0, 0.7816], ["Se", "4i", 0.3779, 0, 0.6989]], "relaxed_in": "r²SCAN+rVV10", "starting_structure": "a calculated one from the Alexandria database"}, "values": {"band_gap_eV": 1.92, "gap_type": "indirect", "valence_top_at": "zone-boundary point k = (1, 0, −0.5)", "conduction_bottom_at": "zone-boundary point k = (0.5, 0.5, 0)", "least_direct_gap_eV": 2.01, "least_direct_gap_at": "zone-boundary point k = (1, 0, −0.5)", "band_gap_with_spin_orbit_eV": 1.79, "least_direct_gap_with_spin_orbit_eV": 1.93}, "ground_state": {"method": "r²SCAN+rVV10", "program": "dft", "energy_above_hull_meV_per_atom": 25, "band_gap_eV": 1.2, "band_gap_with_spin_orbit_eV": 1.02, "magnetic_order": "none"}, "notes_on_the_results": {"notes": ["The remaining notes are on the crystal's structure and ground state.", "The crystal lies 25 meV per atom above another structure of this formula, one from our own calculations in space group P-1."]}, "run_times": {"this_property": ["HSE06 single point with band energies, 2 runs (6 atoms): 33 s (30 k-points, bands at 2 k-points) and 1.7 min (108 k-points, bands at 5 k-points) on 16 vCPUs (AMD EPYC).", "HSE06+SOC single point with band energies (6 atoms, 30 k-points, bands at 2 k-points): 2.4 min on 16 vCPUs (AMD EPYC).", "Together these used 75 vCPU-minutes."]}}